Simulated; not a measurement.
{"step": "HCOOH* → HCO* + OH*", "covered_by": "PhEt*, 2 in the cell, or 1.2 a nm²", "abbreviations": {"PhEt": "ethylbenzene, C8H10"}, "face": "Mo(321)", "about": "Part of a network of reactions for the thermal atomic layer deposition of Mo on itself. The slab was cut from the crystal at rev-vdW-DF2's lattice (a = 3.149 Å), and is 8.2 Å thick, with its lowest 45% of atoms held. It has narrow (110) terraces, between close-packed steps. In rev-vdW-DF2's tests of this slab with Cl, CO and an adatom, a finer k-mesh than the energies' moved an energy of adsorption by up to 0.02 eV (0.9%), a wider cell (where the site was the same) by 0.010 eV (0.5%), and more held layers by 0.007 eV (0.4%), where the percentages are of those energies' mean size.", "method": "Plane-wave PAW DFT in our DFT code. rev-vdW-DF2 made the structures and vibrations, from starts that learned potentials proposed, and r²SCAN+rVV10, optB88-vdW and RPBE are single points on those structures. optB88-vdW is close kin to rev-vdW-DF2, so their agreement shows little. RPBE has no dispersion, so it binds large fragments too weakly, to the slab and to each other. A star marks what is adsorbed. Energies are electronic, with no zero-point energy unless they say so. PET-MAD ran with D3 dispersion. The slab is Mo99, with its lowest 45 atoms held, in a cell of 1.67 nm² by 27.5 Å, with a dipole correction. Its k-mesh is 2×2 shifted for structures and 2×2 shifted for energies, which are extrapolated from a Gaussian smearing of 0.2 eV. Each energy had a search for lower electronic states. rev-vdW-DF2's also tested for a magnet, and the other methods have spin only where it found one. In a bond or a structure the slab's atoms are marked (s) and the layer's (l), and z is from the slab's highest atom under the layer alone. Atoms count as bonded within 1.22 times the sum of their covalent radii plus 0.1 Å, and hollows of different stacking aren't told apart. Wavenumbers are with the slab held still, so by the reduced mass the stretch of a bond to one of its atoms is too low, by up to about half where that atom is much the lighter. The layer is held still too, so the stretch of a heavy atom's bond to one of its light atoms can be several times too low. The layer's copies are spectators, and whatever the equation names is added to them. Every structure has that same count, which stay whole on the slab but are arranged anew, and its energy is taken against the layer alone, as its own search arranged it, which needn't be the lowest way. What is added can squeeze the spectators into the rest of a small cell, which can cost more than on a wide face at this coverage. Only a metal atom that is added, bare or in a complex, may bond to spectators, and not if one of its ligands is their like. Any other bond to one counts as another species, and so as another step. Whether such a layer would form, or last at a process's temperature, isn't tested here. Each reactant and product is at its lowest found, in a cell of its own with the whole layer.", "the_layer_alone_in_rev-vdW-DF2": {"copies_by_their_bonds": {"C to 1 Mo (×2); C to 2 Mo (×4)": 1, "C to 1 Mo (×3); C to 2 Mo (×4); H to 1 Mo": 1}}, "search": "The learned potential PET-MAD began 18 scans and 40 guesses with the bonds half made, tried tops in 64 further arrangements of the spectators, and refined the lowest. DFT tried 3 of its lowest paths, and a lower one may exist. Moves between sites, of the spectators too, are taken to be faster than the step.", "known_errors": ["Against 15 barriers of small molecules on Ru, Rh, Ir and NiAl, derived from measurements (three are those of functionals that match molecular beams, one of them RPBE), the mean absolute error was 0.41 eV (46% of the mean size) in rev-vdW-DF2, 0.50 (55%) in r²SCAN+rVV10, 0.35 (39%) in optB88-vdW and 0.16 (18%) in RPBE. On average rev-vdW-DF2 put the 7 from the gas 0.56 eV (77%) too low, the 5 splittings on the surface 0.29 eV (31%) too low and the 3 recombinations 0.28 eV (22%) too high. In rev-vdW-DF2, 29 differences between them of over 0.2 eV (0.87 on average) were 58% off, and 86% had the right sign. So rev-vdW-DF2 missed our pass mark (0.2 eV and 25%, with differences under 50% off and 85% right in sign). RPBE met it. Trends between faces are barely tested. No measured case had a halogen, a precursor or a large ligand, or was on Mo or a silicide.", "That check is of clean faces. Among spectators only two values were checked, water's binding among O on Ru and CO's barrier to burning among O on Rh (with 0.44 of a layer, against the measured 0.5), and the mean absolute error was 0.18 eV (20% of the mean size) in rev-vdW-DF2, 0.33 (37%) in r²SCAN+rVV10, 0.18 (21%) in optB88-vdW and 0.27 (30%) in RPBE. These are too few for a pass.", "A lower arrangement may exist. A fragment that is no step's reactant has seldom had such a start.", "Of 161 random states and tops on covered faces, a search twice as long from another seed found one lower by over 0.1 eV for 29 (18%), by 1.12 eV at most, and only a higher one for 25. It found one for 1 of the 2 that had none.", "In 14 random cases with no spin in the narrower cells, VASP's r²SCAN+rVV10 gave the saddles' heights over their two ends within 0.008 eV of this program's on average (1.0% of their mean size), and 0.04 eV at worst."], "outcome": "The top is a saddle that was converged on DFT's forces, with a negative curvature along its mode. DFT relaxations from its two sides gave the structures before and after it. Those could stop at 0.05 eV/Å, so either may be a shelf and no true minimum.", "top_above_the_reactants_eV": {"covered": {"rev-vdW-DF2": 0.25, "r²SCAN+rVV10": 0.31, "optB88-vdW": 0.2, "RPBE": 0.4, "range": "0.20 eV, 69% of their mean size (0.11 eV without RPBE)"}, "clean": {"rev-vdW-DF2": 0.24, "r²SCAN+rVV10": 0.25, "optB88-vdW": 0.22, "RPBE": 0.52}}, "top_above_the_free_molecule_eV": {"covered": {"rev-vdW-DF2": -1.58, "r²SCAN+rVV10": -1.82, "optB88-vdW": -1.65, "RPBE": -0.54, "range": "1.28 eV, 92% of their mean size (0.24 eV without RPBE)", "signs": "agree"}, "clean": {"rev-vdW-DF2": -1.52, "r²SCAN+rVV10": -1.8, "optB88-vdW": -1.54, "RPBE": -0.54}}, "top_above_the_products_eV": {"covered": {"rev-vdW-DF2": 1.97, "r²SCAN+rVV10": 2.14, "optB88-vdW": 1.96, "RPBE": 2.13, "range": "0.18 eV, 9% of their mean size (0.18 eV without RPBE)"}, "clean": {"rev-vdW-DF2": 2.06, "r²SCAN+rVV10": 2.23, "optB88-vdW": 2.06, "RPBE": 2.16}}, "reaction_energy_eV": {"covered": {"rev-vdW-DF2": -1.72, "r²SCAN+rVV10": -1.83, "optB88-vdW": -1.76, "RPBE": -1.72, "range": "0.11 eV, 6% of their mean size (0.11 eV without RPBE)", "signs": "agree"}, "clean": {"rev-vdW-DF2": -1.83, "r²SCAN+rVV10": -1.98, "optB88-vdW": -1.85, "RPBE": -1.63}}, "rise_of_the_top_from_the_clean_face_eV": {"rev-vdW-DF2": -0.05, "r²SCAN+rVV10": -0.02, "optB88-vdW": -0.1, "RPBE": 0.0, "range": "0.10 eV, of values near zero (0.08 eV without RPBE)", "signs": "too near zero to tell"}, "rates": {"about": "By transition-state theory, at kT/h over the highest in free energy of the top and the two sides, with no tunnelling, diffusion or count of equivalent paths. Where two fragments meet, a constant is per site, and is to be multiplied by both coverages. The adsorbate's atoms vibrate harmonically on a rigid slab, with imaginary modes and those under 50 cm⁻¹ raised to that, which understates the entropy of what is loosely bound. They leave out the layer's own vibrations and the entropy of its arrangements.", "°C": [200, 300, 400], "forward": {"rev-vdW-DF2_zero_point_change_to_the_top_eV": -0.07, "rev-vdW-DF2_prefactor_over_the_top_at_300_°C_per_s": "4.7e+12", "log10_rate_constant_per_s": {"rev-vdW-DF2": [10.6, 11.0, 11.3], "r²SCAN+rVV10": [10.0, 10.5, 10.9], "optB88-vdW": [11.2, 11.5, 11.7], "RPBE": [9.0, 9.7, 10.2], "range": [2.2, 1.8, 1.5], "range_without_RPBE": [1.2, 1.0, 0.8]}}, "backward": {"rev-vdW-DF2_zero_point_change_to_the_top_eV": 0.02, "rev-vdW-DF2_prefactor_over_the_top_at_300_°C_per_s": "5.9e+12", "log10_rate_constant_per_s": {"rev-vdW-DF2": [-8.5, -4.8, -2.2], "r²SCAN+rVV10": [-10.2, -6.2, -3.4], "optB88-vdW": [-8.3, -4.6, -2.1], "RPBE": [-10.1, -6.1, -3.3], "range": [1.9, 1.6, 1.3], "range_without_RPBE": [1.9, 1.6, 1.3]}}, "from_the_gas": {"about": "Of an ideal gas that is trapped at every collision, and then either leaves or takes this step, on 15 sites a nm². It assumes a free way to where the path begins, which may be a ready hole in the layer, so the real chance may be orders of magnitude lower.", "collisions_per_site_and_s_at_10_Pa": [12000.0, 11000.0, 10000.0], "log10_chance_per_collision_if_the_way_in_is_free": {"rev-vdW-DF2": [0.0, 0.0, 0.0], "r²SCAN+rVV10": [0.0, 0.0, 0.0], "optB88-vdW": [0.0, 0.0, 0.0], "RPBE": [0.0, -0.1, -0.4], "range": [0.0, 0.1, 0.4], "range_without_RPBE": [0.0, 0.0, 0.0]}}}, "in_rev-vdW-DF2": {"apart": {"HCOOH*": "O to 1 Mo (×2); C to 2 Mo", "HCO*": "C to 3 Mo; O to 2 Mo", "OH*": "O to 2 Mo"}, "along_the_path": {"before": {"eV_against_the_top_on_the_structures_mesh": -0.14, "parting_C2–O4_Å": 1.52, "bonded": "O to 2 Mo; C to 1 Mo; O to 1 Mo"}, "top": {"eV_against_the_top_on_the_structures_mesh": 0.0, "parting_C2–O4_Å": 1.88, "bonded": "O to 2 Mo; C to 2 Mo; O to 1 Mo"}, "after": {"eV_against_the_top_on_the_structures_mesh": -1.06, "parting_C2–O4_Å": 3.0, "bonded": "O to 2 Mo (×2); C to 2 Mo"}}, "at_the_top": {"bonds_to_the_slab_Å": {"O1–Mo(s)": [2.17, 2.21], "C2–Mo(s)": [2.18, 2.62], "O4–Mo(s)": [2.19]}, "own_bonds_Å": {"O1–C2": 1.35, "C2–H3": 1.1, "O4–H5": 0.98}, "bader_charge_e": -1.2, "bader_charges_e": {"O1": -1.14, "C2": 0.4, "H3": 0.04, "O4": -1.03, "H5": 0.52}, "work_function_eV": {"the_layer_alone": 3.6, "with_it": 3.61}, "wavenumbers_cm-1": "346i 107 144 217 339 356 410 457 622 814 969 1058 1212 2905 3487", "to_the_nearest_spectators_Å": ["H5–H(l) 2.07", "O4–H(l) 2.70"], "structure_Å": "O1 0.00 0.00 1.49; C2 0.49 -1.24 1.23; H3 0.44 -1.90 2.12; O4 2.35 -0.97 1.32; H5 2.68 -1.89 1.36; Mo(s) -1.57 -0.25 -0.04; Mo(s) 0.89 1.16 -0.12; Mo(s) 0.48 -1.92 -0.84; Mo(s) 2.88 -0.51 -0.75; H(l) 3.77 -2.76 2.88; H(l) 4.41 0.66 1.98"}}, "notes": ["Some of the clean face's values are from a cell of another width."], "doubts": ["The barrier to getting through the layer from the gas has no estimate here, and may be what limits this step."], "run_times": ["a search for a fragment's layers with the learned potential PET-MAD (225 atoms): 5,498 s on 16 vCPUs (AMD EPYC).", "anneals by molecular dynamics, and relaxations with a learned potential, and not DFT (135 atoms): 91 s on one shared H100.", "relaxations with a learned potential, and not DFT (135 atoms): 1 s on one shared H100.", "rev-vdW-DF2 relaxation of a slab in our DFT code, 4 runs (135 atoms): 321 to 758 s each on 16 vCPUs (AMD EPYC, Intel Xeon).", "rev-vdW-DF2 single point on a slab in our DFT code, with a search for lower electronic states, 3 runs (135 to 140 atoms): 79 to 937 s each on 16 vCPUs (AMD EPYC, Intel Xeon).", "a search for a fragment's poses with the learned potential PET-MAD (104 atoms): 499 s on 16 vCPUs (Intel Xeon).", "a search for a step's saddles with the learned potential PET-MAD, 2 runs (104 to 140 atoms): 621 to 1,918 s each on 16 vCPUs (AMD EPYC).", "a search for a fragment's poses among spectators with the learned potential PET-MAD (140 atoms): 814 s on 16 vCPUs (Intel Xeon).", "rev-vdW-DF2 search for a saddle and its ends in our DFT code, with the learned potential PET-MAD choosing the steps (140 atoms): 3,039 s on 16 vCPUs (AMD EPYC).", "r²SCAN+rVV10 single point on a slab in our DFT code, with a search for lower electronic states, 2 runs (135 to 140 atoms): 407 to 502 s each on 16 vCPUs (AMD EPYC).", "optB88-vdW single point on a slab in our DFT code, with a search for lower electronic states, 2 runs (135 to 140 atoms): 86 to 103 s each on 16 vCPUs (AMD EPYC).", "RPBE single point on a slab in our DFT code, with a search for lower electronic states, 2 runs (135 to 140 atoms): 60 to 80 s each on 16 vCPUs (AMD EPYC, Intel Xeon).", "rev-vdW-DF2 force constants of an adsorbate by finite differences in our DFT code (140 atoms): 1,887 s on 16 vCPUs (Intel Xeon)."]}